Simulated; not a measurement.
{"formula": "BaMo3O10", "space_group": "P2_1/c", "property": "barrier to an ion's migration", "of": {"ion": "Ba", "charge": 2, "mechanism": "vacancy", "path": "the easiest"}, "method": {"name": "r²SCAN in a supercell, on paths from nudged elastic bands in the learned potential PET-MAD", "program": "The DFT code, with UPET 0.3.1 and ASE 3.30 for the paths", "known_error": "For doubly charged ions in crystals without moments we have compared only four barriers with measurements, which plain r²SCAN missed by 0.1 to 0.3 eV, three of them too low."}, "notes": ["The barrier is the least energy, above the lowest form of one isolated vacancy, at which the hops that were found join into an endless path. The energy to make the vacancy, its binding to other defects, and zero-point motion are left out.", "The supercell has 112 atoms and repeats every 10.4 Å, with the crystal's lattice held. The vacancy is made by removing Ba²⁺, against a uniform background charge, so no polaron goes with it.", "The potential's own figures and the size corrections come from structures that the learned potential PET-MAD relaxed and DFT didn't. The potential was trained on r²SCAN, and has no notion of charge.", "Each energy has its own size correction, for the strain between the defect and its periodic copies, which the potential finds in a cell of 224 atoms. By a sum over point charges, the charge's interaction with its copies makes the barrier too high by about 1.1 eV divided by the static permittivity, which wasn't calculated.", "The search follows a limited number of forms and hops, and can miss a lower path.", "Fixed settings of the search for hops, unless a run says otherwise: BFGS relaxes the defect's forms to 0.015 eV/Å or for 150 steps, whichever comes first. Each hop is first relaxed halfway along, in up to 5 of the roomiest ways past the atoms in between. Only hops that may bear on a barrier, and a few more, get a band, by one of those ways. Another way gets one only if its middle lies below that band's top, so a lower way can be missed. A band starts with 5 to 9 images between its ends, and has springs of 1 eV/Å² and the improved tangent. FIRE moves it to 0.3 eV/Å or for 25 steps, and then, with its top image climbing and looser limits for the others, to 0.04 eV/Å or for 80 steps. A band that passes a resting place is split there. A top image that hasn't settled is then moved on its own, by BFGS. A hop is given up if its ends relax to other places, if over 0.12 eV/Å is left on its top image, or if an atom jumps over 2.2 Å between images. In a larger cell BFGS relaxes each form and saddle to 0.01 eV/Å or for 110 steps, with a saddle kept from moving along its unstable mode, or along its band if none is found. It counts as lost there if its fastest atom's distance to one of its 4 nearest neighbours changes by over 0.3 Å. Any band still running 120 minutes into the search is stopped, and so is any relaxation at 180 minutes.", "Fixed settings of the denser bands in PET-MAD: up to 12 hops that still have no saddle, and may decide the easiest path or the barrier that was asked for, get such bands from two starts, and keep the lower. Those have 7 to 35 images between their ends, whatever number the run has set, and springs of 5 eV/Å². FIRE moves them whole for up to 250 steps, and only then do their top images climb, by BFGS. They are given up 220 minutes into the search, and in this potential the search's other two limits on time are 180 minutes longer than usual.", "Fixed settings of DFT's correction of a hop: it takes up to 10 quasi-Newton steps, which start from the potential's force constants and move no atom over 0.2 Å. They end once the next is predicted to change the energy by under 0.02 eV, or 0.06 after the last that is allowed, and that change is added. A saddle whose first forces reach 0.15 eV/Å (rms) is also tested by a step off it, if any step is left.", "The remaining notes are on the crystal's structure and ground state.", "The gap in r²SCAN is typically 20 to 30% too narrow, by our tests."], "structure": {"cell": {"a": 7.063, "b": 7.571, "c": 15.136, "beta": 106.34}, "sites": [["Ba", "4e", 0.1779, 0.1276, 0.3165], ["Mo", "4e", 0.2817, 0.1371, 0.6002], ["Mo", "4e", 0.3296, 0.6474, 0.6348], ["Mo", "4e", 0.3479, 0.6276, 0.4148], ["O", "4e", 0.1068, 0.1468, 0.6607], ["O", "4e", 0.111, 0.6113, 0.6617], ["O", "4e", 0.1464, 0.1297, 0.4877], ["O", "4e", 0.189, 0.6153, 0.3066], ["O", "4e", 0.1961, 0.636, 0.4909], ["O", "4e", 0.3439, 0.6127, 0.1195], ["O", "4e", 0.3663, 0.1205, 0.1149], ["O", "4e", 0.4318, 0.1128, 0.929], ["O", "4e", 0.4332, 0.6394, 0.9157], ["O", "4e", 0.4953, 0.135, 0.7577]], "relaxed_in": "r²SCAN", "starting_structure": "a calculated one from the Materials Project"}, "values": {"barrier_eV": 2.09, "path_crosses_the_crystal": "along b", "hops_calculated_in_DFT": [{"between": "the plain vacancy and the plain vacancy", "length_Å": 4.67, "saddle_above_the_lowest_form_eV": 2.09}, {"between": "the plain vacancy and the plain vacancy", "length_Å": 4.67, "saddle_above_the_lowest_form_eV": 2.1}], "neighbours_of_the_moving_ion": {"at_the_limiting_saddle": "4 O at 2.40 to 2.66 Å, 4 more O at 3.05 to 3.41 Å and 4 Mo at 3.56 to 3.72 Å", "nearest_other_atom_there": "O at 3.84 Å", "nearest_O_there_had_they_not_moved": "1.66 to 2.48 Å", "nearest_O_when_it_is_on_its_lattice_site": "8 at 2.66 to 2.98 Å"}, "size_correction_in_the_barrier_eV": -0.01, "by_the_learned_potential_alone": {"barrier_eV": 2.14, "energies_along_the_limiting_hop_without_size_correction_eV": [0.0, 0.22, 0.71, 1.34, 1.91, 2.15, 1.83, 1.26, 0.69, 0.22, 0.01], "limiting_hop_bows_by_Å": 0.2}}, "ground_state": {"method": "r²SCAN", "program": "dft", "energy_above_hull_meV_per_atom": 6, "magnetic_order": "none"}, "notes_on_the_results": {"notes": ["As the potential relaxes it, without DFT, the vacancy is lowest on a single site. It is 0.01 eV higher on a single site. In r²SCAN, with the potential's correction for the cell's size, the plain vacancy is the lowest, and the plain vacancy is 0.01 eV higher.", "On the potential's vacancy and saddle, r²SCAN found forces of 0.10 eV/Å (rms). Relaxing them in r²SCAN moved atoms by up to 0.06 Å. That took 1 step for the vacancy and 1 step for the saddle.", "Of 12 candidate hops, the potential has a finished band for 8. The search dropped 4 of the 12 beforehand, for lying over about 5 eV halfway or for sliding to another resting place. With no correction for the cell's size, it has the limiting hop's top at 2.15 eV. The lowest hops that this calculation left to the potential are one from the plain vacancy to the plain vacancy, of 6.41 Å, with its top at 3.43 eV; one from the plain vacancy to the plain vacancy, of 6.98 Å, at 3.67 eV; one from the plain vacancy to the plain vacancy, of 7.57 Å along b, at 4.54 eV by a path that bows 3.0 Å.", "By the potential alone, on structures that it relaxed and with its size corrections, joining hops into one network in the (1 0 −2) plane takes 1.5 eV more than its own easiest path.", "Joining hops into one network in all three directions takes 3.66 eV without a size correction, by a calculation that rests partly on structures which only the potential relaxed.", "In the supercell the potential has 2.15 eV for the saddle that limits its own easiest path, and on the same structures, with no atom moved, a second potential, PET-OMat, has 2.49 eV.", "The remaining notes are on the crystal's structure and ground state.", "The crystal's relaxation began in space group P2_1 with 56 atoms in the primitive cell, and ended within 0.03 Å of the higher symmetry of space group P2_1/c."]}, "run_times": {"this_property": ["The learned potential PET-MAD, relaxations and nudged elastic bands for a vacancy's hops, then single points of the smaller cell in PET-OMat (111 atoms, at least 8 paths, minima and saddles relaxed again with 223 atoms): 19 min on 16 vCPUs (Intel Xeon).", "The learned potential PET-MAD, finite-difference Hessian to precondition DFT's steps, 4 runs (111 atoms): 1.8 to 1.9 min each on 4 vCPUs (Intel Xeon), summing to 7.5 min.", "r²SCAN single point, 8 runs (111 atoms, 1 k-point, charged cell): 40 to 95 s each on 4 vCPUs (Intel Xeon), summing to 9.5 min.", "Together these used 6.2 vCPU-hours."]}}